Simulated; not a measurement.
{"formula": "CsCuAlF6", "space_group": "Pnma", "property": "orbital make-up of the electronic states", "method": {"name": "r²SCAN+U (U = 3 eV on Cu), with Löwdin's projections of the states", "program": "our DFT code", "known_error": "In our tests on eleven compounds of Cr to Ni, VASP's U, which acts on other orbitals than our DFT code's, gave the d states 1 to 9 points more of the valence edge, in one made the lowest empty state another band's, and moved the d states' centre up by up to 0.4 eV and the anion's p down by up to 0.6 in the five where those were compared, while another choice of orbitals often changes a share by 10 to 60% of itself."}, "notes": ["Our DFT code projects the states on free atoms' orbitals, made orthogonal by Löwdin's method, and our own script averages over energy, so counts and shares are approximate.", "A shell's centre is the mean energy of the middle 80% of its filled states, over all its element's atoms, and its marks are the means around their 10% and 90% points. Its count includes its share of the bonds, so a formally empty shell has one too.", "What a shell has below the lowest energy that is counted, as in the 2s bands of N, O and F, is left out, so its count can be short.", "Energies are from the valence-band top, and states are counted down to −12 eV, or −17 for Cs 5p. A shell may have gaps between its marks, so its centre is a mean and needn't be a level. Weight in a distant band can pull a mark far out, and the centre too.", "The U lowers the filled states of the shell that it acts on and raises the empty ones, so these figures depend on its size.", "The shares of the highest filled and the lowest empty state are means over any states that are degenerate with them. Those within 0.3 eV can differ, since a flatter band nearby can outweigh that state.", "The rest of the states lies in shells that aren't named, such as most elements' outer s, or in no orbital, as between the atoms. Most metals' empty p shells aren't projected on, so their neighbours' counts and shares take in part of that weight.", "The empty d shell of Cs isn't projected on, so the other atoms' shares take in part of that weight.", "These states are calculated without spin–orbit coupling, which would split Cs 5p.", "The remaining notes are on the crystal's structure and ground state.", "In our tests on five chlorides and bromides, the gap in r²SCAN with a U was up to 1.5 eV too narrow. We have tested no fluoride, whose gap may be several eV too narrow.", "r²SCAN+U can choose the wrong magnetic order, or give one to a crystal that really has none."], "caution": "The crystal's structure or ground state is in some doubt; see the notes after the results.", "values": {"filled_shells": {"Cs 5p": {"electrons_per_atom": 5.9, "centre_eV": -5.38, "lower_mark_eV": -5.8, "upper_mark_eV": -3.8}, "Cu 3d": {"electrons_per_atom": 9.1, "centre_eV": -2.79, "lower_mark_eV": -5.1, "upper_mark_eV": -0.7}, "Al 3p": {"electrons_per_atom": 0.5, "centre_eV": -4.61, "lower_mark_eV": -5.9, "upper_mark_eV": -2.6}, "F 2p": {"electrons_per_atom": 5.7, "centre_eV": -3.03, "lower_mark_eV": -5.3, "upper_mark_eV": -1.5}}, "shares_within_0.3_eV_of_the_valence_band_top_percent": {"Cu 3d": 59, "F 2p": 38, "the rest": 2}, "shares_within_0.3_eV_of_the_conduction_band_bottom_percent": {"Cu 3d": 81, "F 2p": 15, "the rest": 3}, "shares_of_the_highest_filled_state_percent": {"Cu 3d": 57, "F 2p": 41, "the rest": 2}, "shares_of_the_lowest_empty_state_percent": {"Cu 3d": 82, "F 2p": 14, "the rest": 4}}, "structure": {"cell": {"a": 6.992, "b": 7.141, "c": 10.173}, "sites": [["Cs", "4c", 0.0114, 0.25, 0.3711], ["Cu", "4c", 0.2215, 0.25, 0.743], ["Al", "4a", 0, 0, 0], ["F", "4c", 0.0355, 0.25, 0.0381], ["F", "4c", 0.4669, 0.25, 0.8236], ["F", "8d", 0.1499, 0.0208, 0.8577], ["F", "8d", 0.2064, 0.553, 0.0975]], "relaxed_in": "r²SCAN+U (U = 3 eV on Cu)", "starting_structure": "a calculated one from the Materials Project"}, "ground_state": {"method": "r²SCAN+U", "program": "our DFT code", "energy_above_hull_meV_per_atom": 0, "magnetic_order": "antiferromagnetic"}, "notes_on_the_results": {"notes": ["The highest energy at which Cs 5p holds most of the states is −5.24 eV, with no empty range between that and the next filled states.", "The remaining notes are on the crystal's structure and ground state.", "The electrons with a U may settle in several states, and this is the lowest that a search found in this cell."]}, "run_times": {"this_property": ["Our DFT code, r²SCAN+U single point with density of states (36 atoms, 48 k-points, 384-point k-mesh for the density of states, spin-polarised): 6.7 min on 16 vCPUs (AMD EPYC)."]}}